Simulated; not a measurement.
{"formula": "Sr6PdP", "space_group": "C2/m", "property": "electric field gradients and quadrupole couplings", "method": {"name": "r²SCAN+rVV10", "program": "dft", "known_error": "These runs use the DFT code's usual PAW data, as the ground state did."}, "notes": ["The gradients are for atoms at rest. Vzz is the tensor's principal value of largest size. A coupling is the size of eQVzz/h, for the isotope's tabulated quadrupole moment Q (Stone, IAEA, INDC(NDS)-0833, 2021). A site's number counts its element's sites in the structure's order.", "The gradients are those of the magnetic state, whose order, uneven filling of the orbitals or slight distortion can give a site a gradient or an asymmetry that the structure's symmetry forbids. Where it makes a site's atoms differ, the largest is given. An NQR line leaves out the hyperfine field of that order, which would split it.", "The remaining notes are on the crystal's structure and ground state.", "r²SCAN+rVV10 can give a metal moments that are too large, or that the real one lacks, and can choose the wrong order."], "caution": "Some of these results are doubtful; see the notes after them.", "structure": {"cell": {"a": 7.542, "b": 13.03, "c": 7.502, "beta": 108.66}, "sites": [["Sr", "4i", 0.2497, 0, 0.7427], ["Sr", "8j", 0.2469, 0.3423, 0.7509], ["Pd", "2a", 0, 0, 0], ["P", "2d", 0, 0.5, 0.5]], "relaxed_in": "r²SCAN+rVV10", "starting_structure": "a calculated one from the Alexandria database"}, "values": {"sites": {"Sr1": {"Vzz_1e21_V_per_m2": -11.5, "asymmetry": 0.17, "Vzz_axis": "along its bonds to P and Pd", "isotope": "87Sr", "quadrupole_coupling_size_MHz": 85.0, "highest_NQR_line_MHz": 14.1}, "Sr2": {"Vzz_1e21_V_per_m2": -5.46, "asymmetry": 0.74, "Vzz_axis": "towards a neighbouring P", "isotope": "87Sr", "quadrupole_coupling_size_MHz": 40.3, "highest_NQR_line_MHz": 6.41}, "Pd": {"Vzz_1e21_V_per_m2": null}, "P": {"Vzz_1e21_V_per_m2": -0.26, "asymmetry": 0.92}}}, "ground_state": {"method": "r²SCAN+rVV10", "program": "dft", "energy_above_hull_meV_per_atom": 76, "magnetic_order": "ferromagnetic", "kind_of_order_is_decided_in_this_method": false}, "notes_on_the_results": {"notes": ["In 10²¹ V/m², Vzz comes out as +5.39 (asymmetry 0.33) at Pd. That isn't given as a value, since it's what is left of large parts that cancel, on which our codes have disagreed.", "At P, a coarser mesh of k-points may change the gradient by up to a quarter, or by 0.04 × 10²¹ V/m² where it is small.", "Where the asymmetry is near 1, Vzz's sign and axis say little.", "The remaining notes are on the crystal's structure and ground state.", "The magnetic order is undecided, since no order with opposed spins was tried."]}, "run_times": {"this_property": ["r²SCAN+rVV10 single point with electric field gradients (8 atoms, 11×11×11 k-mesh, spin-polarised): 8.9 min on 16 vCPUs (Intel Xeon).", "r²SCAN+rVV10 single point with electric field gradients on a coarser k-mesh as a check (8 atoms, 576 k-points, spin-polarised): 3.0 min on 16 vCPUs (Intel Xeon).", "Together these used 3.2 vCPU-hours."]}}